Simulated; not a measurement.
{"formula": "KLiMnI4", "space_group": "I-4", "property": "electric field gradients and quadrupole couplings", "method": {"name": "r²SCAN+U+rVV10 (U = 1.7 eV on Mn)", "program": "our DFT code", "known_error": "In our tests on 74 crystals, none a known magnet or with a U, 83 quadrupole couplings lay typically 10% from the measured ones, but small ones can be far off, and in four salts with nearly degenerate d orbitals Fe's Mössbauer splittings were mostly 1.6 to 3 times too large."}, "notes": ["The gradients are for atoms at rest. Vzz is the tensor's principal value of largest size. A coupling is the size of eQVzz/h, for the isotope's tabulated quadrupole moment Q (Stone, IAEA, INDC(NDS)-0833, 2021).", "Spin–orbit coupling is left out, which can move the gradients at and beside I. In our tests it moved some heavy elements' by next to nothing, and Bi's in Bi₂Se₃ by over half.", "The gradients are those of the magnetic state, whose order, uneven filling of the orbitals or slight distortion can give a site a gradient or an asymmetry that the structure's symmetry forbids. Where it makes a site's atoms differ, the largest is given. An NQR line leaves out the hyperfine field of that order, which would split it.", "The remaining notes are on the crystal's structure and ground state.", "In our tests on five chlorides and bromides, the gap in r²SCAN with a U was up to 1.5 eV too narrow.", "With spin–orbit coupling a gap in r²SCAN+U+rVV10 is usually too narrow, so it needn't be nearer the real one than the gap without.", "r²SCAN+U+rVV10 can choose the wrong magnetic order, or give one to a crystal that really has none."], "caution": "The crystal's structure or ground state is in some doubt; see the notes after the results.", "structure": {"cell": {"a": 7.753, "c": 9.063}, "sites": [["K", "2a", 0, 0, 0], ["Li", "2b", 0, 0, 0.5], ["Mn", "2c", 0, 0.5, 0.25], ["I", "8g", 0.1984, 0.2254, 0.3436]], "relaxed_in": "r²SCAN+U+rVV10 (U = 1.7 eV on Mn)", "starting_structure": "a calculated one from the Alexandria database"}, "values": {"sites": {"K": {"Vzz_1e21_V_per_m2": 0.58, "asymmetry": 0.0, "isotope": "39K", "quadrupole_coupling_size_MHz": 0.851, "highest_NQR_line_MHz": 0.425}, "Li": {"Vzz_1e21_V_per_m2": 0.032, "asymmetry": 0.0, "isotope": "7Li", "quadrupole_coupling_size_MHz": 0.031, "highest_NQR_line_MHz": 0.016}, "Mn": {"Vzz_1e21_V_per_m2": 7.28, "asymmetry": 0.0, "isotope": "55Mn", "quadrupole_coupling_size_MHz": 58.1, "highest_NQR_line_MHz": 17.4}, "I": {"Vzz_1e21_V_per_m2": 20.2, "asymmetry": 0.17, "Vzz_axis": "towards a neighbouring Mn", "isotope": "127I", "quadrupole_coupling_size_MHz": 336, "highest_NQR_line_MHz": 100}}}, "ground_state": {"method": "r²SCAN+U+rVV10", "program": "our DFT code", "energy_above_hull_meV_per_atom": 58, "magnetic_order": "antiferromagnetic"}, "repeats": [{"of": "a calculation of field gradients", "report": ["Electric field gradients at I, by VASP in r²SCAN+U+rVV10, for the crystal at rest. Vzz is the tensor's principal value of largest size, in 10²¹ V/m², and η its asymmetry. C_Q is the size of eQVzz/h, for ¹²⁷I, which has spin 5/2 and Q = −688 mb. Every atom is held where it was in our DFT code's calculation of the field gradients.", "I: Vzz = +18.7 towards a neighbouring Mn and η = 0.17, so ¹²⁷I has C_Q = 312 MHz and its highest NQR line at 93.0 MHz.", "Vzz at other sites: K +0.58, Li +0.03, Mn +6.93.", "Spin–orbit coupling is left out, which can move the gradients at and beside I.", "In our tests in r²SCAN, gradients of over 10²¹ V/m² differed between the two codes by 2.5% in the median, and by 14% or more at one site in ten.", "The number of sites follows from the structure, which the repeat holds, so it isn't checked."], "run_times": {"this_calculation": ["Our DFT code, r²SCAN+U+rVV10 single point, 2 runs (14 atoms, spin-polarised): 10 s (72 k-points) and 11 s (24 k-points) on 16 vCPUs."]}}], "notes_on_the_results": {"notes": ["By Löwdin's projections, I's p orbital along the axis of Vzz holds 1.79 electrons, and the two across it 1.92 each on average. These counts move charge from anions to cations, so they compare only between sites with like neighbours, and to about 0.03 electron. In our tests an imbalance of under 0.2 electron followed the gradient poorly.", "The remaining notes are on the crystal's structure and ground state.", "The crystal's relaxation moved far from the starting structure.", "The spins lie 7.1 Å or more apart and hardly couple, so they would be paramagnetic at all but the lowest temperatures."]}, "run_times": {"this_property": ["Our DFT code, r²SCAN+U+rVV10 single point with electric field gradients (14 atoms, 72 k-points, spin-polarised): 79 s on 16 vCPUs (Intel Xeon).", "Our DFT code, r²SCAN+U+rVV10 single point (14 atoms, 72 k-points, spin-polarised): 57 s on 16 vCPUs (Intel Xeon).", "Together these used 36 vCPU-minutes."]}}